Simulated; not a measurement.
{"material": "amorphous SiO₂/largely crystalline HfO₂ with an oxide layer of 75% In and 25% V", "family": "dipole layers between amorphous silica and largely crystalline hafnia", "design": {"dopant": "In", "codopant": "V", "share": 25}, "added_cations_1e14_per_cm2": {"In": 5.44, "V": 1.81}, "method": "Learned potentials made this structure. NEP89 quenched the two films, and PET-MAD relaxed them, and then, with every mass set to 25 u, melted the middle of the stack at 5000 K, held it at 3200 K for 4.5 ps, cooled it to 1400 K in 9 ps and then to 100 K, and relaxed it. r²SCAN at 500 eV (PAW, Γ point, dipole correction) then relaxed it for up to 12 steps, towards 0.12 eV/Å. Atoms tagged 0 stayed where the potentials put them, and those tagged 2 moved as one body. The undoped stacks' and crystalline oxides' values were calculated beforehand in the DFT code, with the same PAW files. A threshold shift is the vacuum step of a blank, which is the same stack with a layer of HfO₂, less this stack's.", "check_against_measurements": "This method missed its check: for six elements, differences between mean shifts were 0.32 V off, where 0.25 was allowed and predicting no change gives 0.44. That supports a large change's direction, and not its size. The other quantities are unchecked. No measured shift was compared for In. No measured shift was compared for V.", "limits": "There is no silicon channel, gate metal or fixed charge, and the layer was put at the interface by hand. The potentials have no explicit long-range electrostatics. PET-MAD's energies favour large dipoles more than r²SCAN's do, so it probably exaggerates differences between layers. The slab's free faces can set its gap. The melt's height is fixed by an assumed volume for each oxide, which the added thickness mostly repeats.", "note": "This is one small glass. Its step scatters from glass to glass by 0.6 to 1.2 V, depending on the layer, so only the mean of many is a prediction. A state's shares are as the DFT code divides it among the atoms, and another division would give other shares.", "zero_of_the_shifts": "The blank only adds HfO₂ to HfO₂, which should shift nothing, yet its vacuum step lies 0.26 ± 0.05 V from that of the stack with no layer, for an unknown cause. So the zero of these shifts is unsure by about that much, and those from the blank were mostly more negative than the measured ones. This layer's mean shift is negative from the blank and positive from the stack with no layer, so the calculation doesn't show which way it moves a threshold.", "threshold_shift_of_all_cells_V": {"mean": -0.093, "standard_error": 0.066, "cells": 123, "mean_from_the_stack_with_no_layer": 0.174}, "r2SCAN": {"vacuum_step_hafnia_less_silica_eV": -1.211, "slab_gap_eV": 2.468, "highest_filled_state_shares": {"Si": 0.0, "O": 0.95, "Hf": 0.04, "In": 0.01, "V": 0.0}, "lowest_empty_state_shares": {"Si": 0.0, "O": 0.28, "Hf": 0.04, "In": 0.01, "V": 0.67}, "threshold_shift_V": -0.185, "largest_force_left_eV_per_angstrom": 0.082, "dopants": {"In": {"effective_coordination_number": 4.52, "oxygen_bond_angstrom": 2.099, "share_of_its_oxygens_on_Si": 0.43, "share_of_its_oxygens_on_Hf": 0.43}, "V": {"effective_coordination_number": 3.86, "oxygen_bond_angstrom": 1.702, "share_of_its_oxygens_on_Si": 0.25, "share_of_its_oxygens_on_Hf": 0.5}}, "Si_O_Si_bridges": 42, "oxygens_on_one_Si": 12, "O_O_bonds": 0}, "structure_from_the_learned_potentials": {"cell_angstrom": [10.5, 10.5, 29.0], "elements": "Si O O Si O O O O O O O O O O Si O O O O Si O Si O Si O O O Si O O Si O Si Si O O O O O Si O O Si Si Si Si Si O O O O O O Si Si O O O Si Si Si Si O O O O O O Si Si O O O O Hf O O Hf Hf O O Hf O O O O O Hf Hf O O Hf Hf O O Hf O O O O O Hf O O O Hf Hf Hf O O Hf O O O Hf O O O O O O O O Hf O Hf Hf Hf Hf O O O O O O O O Hf Hf Hf Hf O O O O In O In O O O V O O O O In O In In In O O V O O", "tags": "1001111100110100100000001010110110011001000101000001100100111100111110012212212222211111122211212111212122211212122211221122112121112212122211111111111111111111111111", "positions_angstrom": [[5.782, 5.716, 9.766], [6.033, 1.217, 6.2], [3.886, 8.082, 8.516], [1.18, 7.982, 11.266], [1.061, 1.141, 11.723], [8.687, 2.107, 14.318], [9.936, 0.527, 9.78], [6.846, 4.613, 10.316], [4.447, 2.524, 7.926], [1.002, 2.716, 5.163], [2.776, 5.58, 13.155], [6.656, 0.89, 13.191], [8.086, 0.843, 7.886], [1.618, 7.943, 9.735], [3.244, 1.565, 8.456], [6.092, 9.52, 7.732], [0.023, 9.09, 11.467], [9.304, 9.105, 7.935], [6.905, 5.936, 5.928], [1.547, 9.244, 5.767], [5.449, 5.414, 8.179], [9.769, 4.477, 8.396], [0.288, 3.91, 7.295], [2.596, 6.413, 5.89], [7.907, 2.61, 11.678], [10.462, 9.365, 5.488], [7.859, 9.534, 9.984], [6.982, 0.121, 6.902], [7.07, 8.493, 12.208], [4.466, 5.57, 10.758], [2.14, 1.703, 5.778], [0.238, 5.308, 9.411], [4.272, 5.721, 12.407], [4.805, 9.402, 8.703], [7.857, 9.764, 5.834], [8.949, 3.424, 9.321], [5.098, 4.636, 13.25], [8.753, 5.523, 7.705], [1.642, 5.239, 5.292], [2.128, 2.354, 11.399], [5.622, 3.816, 6.027], [9.032, 7.354, 5.871], [8.516, 5.862, 6.141], [8.064, 1.592, 12.933], [4.952, 2.414, 6.376], [10.314, 0.211, 11.325], [9.152, 8.893, 6.299], [4.192, 6.049, 5.87], [2.104, 0.169, 5.226], [2.278, 7.878, 5.185], [9.487, 4.816, 5.28], [2.792, 1.993, 9.946], [0.716, 6.45, 11.679], [5.515, 5.344, 6.543], [2.284, 7.912, 8.267], [5.322, 9.431, 10.242], [2.138, 6.531, 7.445], [2.01, 1.713, 7.414], [8.79, 10.276, 8.918], [0.749, 3.904, 16.372], [0.3, 5.01, 10.984], [8.194, 3.856, 10.719], [3.814, 0.082, 8.294], [1.738, 9.137, 7.37], [2.205, 8.335, 12.465], [9.075, 0.39, 12.371], [6.502, 7.166, 9.937], [1.275, 3.769, 11.317], [6.7, 8.625, 10.673], [0.465, 4.179, 5.705], [3.65, 2.209, 5.428], [3.207, 2.504, 12.571], [7.303, 10.093, 23.771], [2.055, 3.082, 23.788], [4.983, 8.356, 19.326], [2.055, 10.087, 23.776], [4.498, 6.579, 23.837], [1.74, 8.417, 19.564], [5.927, 3.082, 22.297], [9.742, 3.086, 23.834], [7.302, 3.09, 23.764], [0.682, 10.088, 22.304], [9.744, 6.59, 23.828], [1.011, 6.385, 20.073], [4.928, 8.668, 17.253], [7.035, 10.401, 16.277], [5.113, 1.275, 18.678], [6.282, 3.375, 16.734], [6.999, 5.029, 19.618], [2.055, 6.59, 23.786], [4.498, 3.077, 23.832], [0.684, 3.089, 22.313], [1.958, 4.444, 19.67], [8.421, 6.651, 20.006], [10.067, 4.837, 22.019], [8.93, 1.25, 16.127], [2.091, 8.335, 21.824], [0.839, 10.188, 20.232], [6.268, 9.892, 20.189], [7.583, 2.012, 17.589], [7.339, 8.337, 21.819], [8.354, 8.712, 19.929], [10.066, 8.338, 22.013], [10.12, 8.271, 19.056], [2.094, 4.84, 21.831], [8.597, 8.338, 23.401], [3.347, 1.33, 23.409], [6.933, 1.307, 19.492], [5.82, 6.716, 20.185], [7.341, 4.845, 21.815], [3.463, 1.285, 19.727], [4.498, 10.08, 23.835], [7.159, 7.884, 15.381], [9.744, 10.088, 23.827], [8.594, 1.337, 23.398], [7.338, 1.338, 21.813], [3.84, 8.638, 14.874], [0.596, 3.084, 20.132], [10.066, 1.341, 22.014], [4.811, 1.331, 22.013], [3.347, 7.231, 18.822], [0.068, 4.917, 15.252], [4.816, 4.834, 22.022], [3.347, 8.329, 23.41], [6.5, 3.112, 20.234], [3.164, 7.628, 16.606], [8.594, 4.837, 23.401], [0.157, 1.171, 19.079], [5.928, 10.083, 22.302], [2.009, 1.371, 18.483], [1.46, 7.665, 15.455], [9.458, 6.993, 16.919], [2.091, 1.342, 21.825], [4.814, 8.331, 22.019], [1.783, 8.854, 17.637], [7.304, 6.589, 23.78], [4.961, 2.677, 15.339], [0.685, 6.588, 22.31], [5.933, 6.584, 22.307], [3.35, 4.831, 23.415], [9.857, 6.142, 18.666], [3.473, 3.308, 19.897], [3.51, 9.647, 19.874], [5.795, 4.672, 18.07], [7.246, 8.439, 18.246], [3.651, 4.309, 14.812], [3.695, 5.888, 16.105], [8.429, 8.869, 13.617], [8.597, 4.622, 18.543], [9.481, 7.085, 13.862], [10.091, 0.206, 17.42], [3.806, 8.688, 13.217], [4.709, 7.322, 12.595], [8.73, 0.268, 19.665], [9.411, 9.928, 15.089], [7.359, 4.44, 15.615], [0.002, 8.802, 16.521], [0.982, 4.783, 17.835], [4.843, 1.702, 13.473], [0.983, 6.371, 13.973], [8.62, 5.925, 15.337], [2.112, 3.369, 15.761], [4.23, 10.228, 12.821], [6.621, 8.859, 16.658], [10.215, 2.702, 16.761], [9.291, 4.762, 11.53]]}, "structure_after_r2SCAN": {"cell_angstrom": [10.5, 10.5, 29.0], "elements": "Si O O Si O O O O O O O O O O Si O O O O Si O Si O Si O O O Si O O Si O Si Si O O O O O Si O O Si Si Si Si Si O O O O O O Si Si O O O Si Si Si Si O O O O O O Si Si O O O O Hf O O Hf Hf O O Hf O O O O O Hf Hf O O Hf Hf O O Hf O O O O O Hf O O O Hf Hf Hf O O Hf O O O Hf O O O O O O O O Hf O Hf Hf Hf Hf O O O O O O O O Hf Hf Hf Hf O O O O In O In O O O V O O O O In O In In In O O V O O", "tags": "1001111100110100100000001010110110011001000101000001100100111100111110012212212222211111122211212111212122211212122211221122112121112212122211111111111111111111111111", "positions_angstrom": [[5.802, 5.737, 9.738], [6.033, 1.217, 6.2], [3.886, 8.082, 8.516], [1.178, 7.956, 11.243], [1.094, 1.088, 11.715], [8.956, 2.148, 14.15], [10.0, 0.495, 9.736], [6.854, 4.636, 10.301], [4.447, 2.524, 7.926], [1.002, 2.716, 5.163], [2.811, 5.552, 13.048], [6.756, 0.955, 13.293], [8.086, 0.843, 7.886], [1.584, 7.939, 9.708], [3.244, 1.565, 8.456], [6.092, 9.52, 7.732], [0.009, 9.053, 11.472], [9.304, 9.105, 7.935], [6.905, 5.936, 5.928], [1.547, 9.244, 5.767], [5.449, 5.414, 8.179], [9.769, 4.477, 8.396], [0.288, 3.91, 7.295], [2.596, 6.413, 5.89], [7.867, 2.591, 11.611], [10.462, 9.365, 5.488], [7.87, 9.559, 9.97], [6.982, 0.121, 6.902], [7.076, 8.491, 12.169], [4.463, 5.606, 10.679], [2.14, 1.703, 5.778], [0.24, 5.297, 9.407], [4.301, 5.714, 12.324], [4.805, 9.402, 8.703], [7.857, 9.764, 5.834], [8.943, 3.415, 9.299], [5.156, 4.618, 13.114], [8.753, 5.523, 7.705], [1.642, 5.239, 5.292], [2.129, 2.327, 11.394], [5.622, 3.816, 6.027], [9.032, 7.354, 5.871], [8.516, 5.862, 6.141], [8.144, 1.613, 12.872], [4.952, 2.414, 6.376], [10.343, 0.18, 11.288], [9.152, 8.893, 6.299], [4.192, 6.049, 5.87], [2.104, 0.169, 5.226], [2.278, 7.878, 5.185], [9.487, 4.816, 5.28], [2.789, 1.985, 9.94], [0.735, 6.423, 11.65], [5.515, 5.344, 6.543], [2.284, 7.912, 8.267], [5.331, 9.419, 10.232], [2.138, 6.531, 7.445], [2.01, 1.713, 7.414], [8.808, 10.285, 8.906], [0.821, 3.912, 16.266], [0.302, 4.98, 10.973], [8.187, 3.854, 10.693], [3.814, 0.082, 8.294], [1.738, 9.137, 7.37], [2.265, 8.359, 12.359], [9.063, 0.38, 12.258], [6.54, 7.18, 9.879], [1.257, 3.726, 11.306], [6.72, 8.626, 10.634], [0.465, 4.179, 5.705], [3.65, 2.209, 5.428], [3.221, 2.482, 12.549], [7.509, 10.268, 23.464], [2.261, 3.257, 23.481], [5.151, 8.495, 19.088], [2.262, 10.262, 23.469], [4.705, 6.754, 23.53], [1.906, 8.609, 19.28], [6.134, 3.257, 21.99], [9.949, 3.261, 23.527], [7.509, 3.264, 23.457], [0.889, 10.262, 21.997], [9.95, 6.764, 23.521], [1.185, 6.568, 19.805], [5.09, 8.753, 17.017], [7.194, 10.477, 16.021], [5.321, 1.551, 18.352], [6.282, 3.318, 16.628], [7.183, 5.174, 19.33], [2.261, 6.764, 23.48], [4.705, 3.252, 23.525], [0.891, 3.263, 22.006], [2.214, 4.65, 19.406], [8.624, 6.804, 19.74], [10.274, 5.012, 21.712], [9.054, 1.236, 15.929], [2.297, 8.51, 21.518], [1.024, 10.369, 19.916], [6.43, 10.064, 19.881], [7.762, 2.07, 17.358], [7.546, 8.511, 21.512], [8.585, 8.862, 19.639], [10.272, 8.513, 21.706], [10.307, 8.403, 18.695], [2.3, 5.014, 21.524], [8.804, 8.512, 23.094], [3.553, 1.504, 23.103], [7.144, 1.445, 19.245], [6.014, 6.867, 19.897], [7.547, 5.02, 21.508], [3.659, 1.455, 19.419], [4.704, 10.254, 23.528], [7.22, 7.881, 15.194], [9.95, 10.262, 23.52], [8.8, 1.512, 23.092], [7.544, 1.513, 21.506], [3.864, 8.751, 14.722], [0.842, 3.281, 19.839], [10.273, 1.515, 21.708], [5.018, 1.505, 21.706], [3.52, 7.345, 18.61], [0.025, 4.812, 15.139], [5.023, 5.008, 21.715], [3.553, 8.504, 23.103], [6.716, 3.267, 19.944], [3.321, 7.644, 16.417], [8.801, 5.012, 23.095], [0.357, 1.398, 18.691], [6.135, 10.258, 21.995], [2.225, 1.521, 18.162], [1.565, 7.546, 15.352], [9.516, 7.023, 16.678], [2.297, 1.517, 21.518], [5.021, 8.506, 21.712], [2.0, 8.987, 17.352], [7.511, 6.763, 23.474], [4.958, 2.638, 15.237], [0.892, 6.763, 22.003], [6.14, 6.758, 22.0], [3.556, 5.005, 23.108], [10.034, 6.239, 18.413], [3.68, 3.459, 19.657], [3.701, 9.828, 19.571], [5.943, 4.789, 17.835], [7.424, 8.555, 17.996], [3.722, 4.294, 14.684], [3.87, 5.897, 15.937], [8.535, 8.799, 13.484], [8.768, 4.737, 18.26], [9.512, 6.982, 13.74], [10.291, 0.244, 17.139], [3.871, 8.721, 13.068], [4.751, 7.307, 12.55], [8.934, 0.413, 19.372], [9.528, 9.904, 14.89], [7.354, 4.309, 15.408], [0.146, 8.808, 16.325], [1.147, 4.913, 17.604], [4.895, 1.68, 13.383], [0.996, 6.254, 13.918], [8.586, 5.844, 15.217], [2.146, 3.381, 15.581], [4.344, 10.241, 12.628], [6.766, 8.934, 16.43], [10.376, 2.697, 16.834], [9.296, 4.731, 11.518]]}, "run_times": ["melt and quench of 2 cells with the learned potential PET-MAD, 64 runs (166 atoms): 2,128 to 5,548 s each on 4 vCPUs (AMD EPYC, Intel Xeon).", "r²SCAN relaxation, 127 runs (166 atoms): 118 to 1,987 s each on 16 vCPUs (AMD EPYC, Intel Xeon).", "HSE06 single point, 4 runs (166 atoms): 522 to 996 s each on 16 vCPUs (AMD EPYC, Intel Xeon)."]}